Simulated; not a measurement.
{"formula": "Ba9In4", "space_group": "I4/m", "property": "surface energy and work function", "of": {"face": "(1 1 0)", "termination": "half a plane of Ba, with Ba at 0.78 Å and In at 1.39 Å beneath it as cut"}, "method": {"name": "r²SCAN on a slab", "program": "dft", "known_error": "In our r²SCAN tests on four faces of Fe and Ni, work functions were 0.25 to 1.0 eV too low, and Fe's mean surface energy matched measurement; other magnets' are untested."}, "notes": ["Those differ slightly, which adds to the error of any difference between the runs, and can by itself fail a check.", "The slab was started in the crystal's magnetic order, and no other was tried at the face.", "The surface stress is rough: in our test on one face of a metal, it went from 0.8 to 1.9 N/m with the mesh and the thickness.", "The cut leaves half of one plane on each side, and a face that ends in a whole plane can have very different values.", "The cut breaks 13.4 Ba–Ba (3.96 to 4.34 Å) and 13.4 Ba–In (3.65 to 4.20 Å) bonds per nm², for the two new faces together.", "The slab is bare and stoichiometric. A learned potential (PET-OMat) chose its cut and starting positions, from which r²SCAN relaxed it. A reconstruction may have been missed, and no other thickness was tried."], "caution": "Some of these results are doubtful; see the notes after them.", "values": {"surface_energy_J_per_m2": 0.48, "work_function_eV": 2.23, "tensile_surface_stress_averaged_over_directions_N_per_m": 0.3, "outer_atoms_move_out_from_slab_middle_A": {"Ba": -0.15}}, "structure": {"cell": {"a": 14.111, "c": 6}, "sites": [["Ba", "2a", 0, 0, 0], ["Ba", "8h", 0.1158, 0.3704, 0], ["Ba", "8h", 0.3122, 0.6099, 0], ["In", "8h", 0.099, 0.7612, 0]], "relaxed_in": "r²SCAN", "starting_structure": "a calculated one from the Materials Project", "slab": {"atoms": 52, "thickness_A": 20.0, "surface_cell": {"a": 6.0, "b": 19.96, "gamma": 90.0}}}, "ground_state": {"method": "r²SCAN", "program": "dft", "energy_above_hull_meV_per_atom": 14, "magnetic_order": "ferromagnetic", "kind_of_order_is_decided_in_this_method": false}, "notes_on_the_results": {"notes": ["Relaxing moves Ba atoms by up to 1.0 Å, so the values are of a face that has rearranged, and may no longer end as it was cut.", "Another cut of this face gives 0.45 J/m², as the mean of its two sides.", "Another cut of this face gives 0.44 J/m², as the mean of its two sides.", "The remaining notes are on the crystal's structure and ground state.", "The magnetic order is undecided, since a rougher run with opposed spins, which are slight within the atomic spheres, ended near or below parallel spins and wasn't followed up. DFT often gives a metal weak moments that the real one lacks, so this one's may not be real."]}, "run_times": {"this_property": ["The learned potential PET-OMat, first guess at the structure, which DFT may not use (13 atoms): 10 s on 4 vCPUs (AMD EPYC).", "The learned potential PET-OMat, screening and relaxations of candidate slabs, 3 runs (at most 96 atoms): from 27 s (1 face) to 3.1 min (13 faces) on 16 vCPUs, summing to 4.3 min.", "r²SCAN relaxation in a fixed cell, 4 runs (spin-polarised, cell with vacuum, 5 steps): from 3.3 min (52 atoms, 9 k-points) to 12 min (52 atoms, 14 k-points) on 16 vCPUs (AMD EPYC), summing to 32 min.", "r²SCAN relaxation in a fixed cell (52 atoms, 14 k-points, spin-polarised, cell with vacuum, 6 steps): 20 min on 32 vCPUs (Intel Xeon).", "r²SCAN single point, with its SCF unconverged (26 atoms, 40 k-points, spin-polarised, cell with vacuum): 35 min on 16 vCPUs (AMD EPYC).", "r²SCAN single point (26 atoms, 40 k-points, spin-polarised, cell with vacuum): 50 min on 32 vCPUs (Intel Xeon).", "r²SCAN single point (13 atoms, 420 k-points, spin-polarised): 20 min on 16 vCPUs (AMD EPYC).", "r²SCAN single point, 9 runs (spin-polarised): from 1.9 min (13 atoms, 400 k-points) to 18 min (26 atoms, 60 k-points, cell with vacuum) on 16 vCPUs (AMD EPYC), summing to 69 min.", "r²SCAN single point (52 atoms, 20 k-points, spin-polarised, cell with vacuum): 8.9 min on 32 vCPUs (AMD EPYC).", "r²SCAN relaxation in a fixed cell, with its SCF unconverged (26 atoms, 28 k-points, spin-polarised, cell with vacuum): 20 min on 16 vCPUs (AMD EPYC).", "r²SCAN relaxation in a fixed cell (26 atoms, 28 k-points, spin-polarised, cell with vacuum, 7 steps): 1.8 h on 32 vCPUs (AMD EPYC).", "Together these used 148 vCPU-hours.", "These runs were for 6 cuts of its faces together."]}}